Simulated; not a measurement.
{"property": "binding of a point defect to a dislocation", "host": "GaAs", "host_structure": "zinc-blende", "dislocation": "perfect 60° dislocation", "burgers_vector": "1/2⟨110⟩, 4.01 Å long", "line": "⟨110⟩", "glide_plane": "{111}", "core": "Ga core", "form": "glide set, with a 5/7 ring and a single period (rings as seen along the line)", "defect": "Au in place of Ga", "series": ["Substitutes for Ga, and its vacancy, at the perfect 60° dislocation (Ga core) in GaAs, by defect", "Au in place of Ga at the dislocations of GaAs, by dislocation"], "definition": "The defect's energy in the perfect crystal less that at its best place found at the core, each over the same cell without it, so that a positive value means attraction. The defect is defined by the atoms added and removed, and may take any shape. The main value has the Fermi level at the middle of each method's own gap, and on each side the charge that HSE06 makes stable there, among those found. The cores' own bands keep their filling.", "cell": "A periodic cell of 576 atoms, 16.0 Å long along the line, has two straight dislocations of opposite sign. Each lies 20 Å from the nearest other, and the cell was strained to cancel its mean stress, except along the line. They were begun undissociated, and the cell is too small for widely split partials. The two cores are chemically unlike, and can carry opposite charges, which shifts each one's electrostatic potential. One dislocation takes the defect.", "method": "Plane-wave PAW DFT in our DFT code, at 0 K, with no vibrations or spin–orbit coupling. Every run has a cutoff of 330 eV (the middle of its fade, and below the program's default for many elements), with our DFT code's larger frozen core for As, and Gaussian smearing of 0.01 eV. r²SCAN relaxed the structures, at its own lattice. The values in HSE06 and a dielectric-dependent r²SCAN hybrid (8.6% exact exchange, which is 1/ε∞ in r²SCAN) are single points on those. Each supercell's energy follows our DFT code's search for lower electronic states, magnetic ones included. The reference is a perfect supercell of 576 atoms with the same length along the line. Forces are under 0.02 eV/Å, at the k-point (¼, ¼, ¼). Charged cells have Kumagai and Oba's correction, with r²SCAN's static permittivity (a mean of 13.7), and the two cells are aligned by the potential at the atoms farthest from the cores. A charge counts only where our own test finds its carriers bound to the defect, and not spread through the cell or along a core. A carrier that only a hybrid's own relaxation would trap is missed.", "search": "At the core the learned potential PET-MAD made 56 relaxations, from unlike sites and from random leaps. At each charge of the main search another learned potential relaxed 36 starts. DFT relaxed 22 structures: the lowest of those and some sites picked for their strain or bonding, and at other charges its own lowest and some with a bond opened. The perfect crystal was searched likewise, with 9 in DFT.", "known_errors": "This kind of calculation missed its small check against measurements. In Si, r²SCAN binds neutral O 44% and neutral B 90% more strongly than measured, and neutral Au 53% more weakly, though measurements average over sites. A weaker check of sites, mostly against images of nitride alloys, passed with 9 of 10: in eight cases in GaN, AlN and diamond (four from one experiment) r²SCAN puts the solute on the observed side of the core, as its size alone would, and in GaN it picks the dislocation that gathers more Al, but not the one that gathers more Mg. Binding energies in other hosts, and the charge levels, are unchecked. In 15 repeats, a cell with 1.8 times the atoms changed r²SCAN's binding by 0.025 eV (3%) on average, and by up to 0.08 eV (20%) for a charged dopant in GaAs. In 5, a longer line changed it by 0.016 eV (1%) on average. In 29 random cases, two searches from different seeds, one twice as wide and neither with exchanges of atoms, gave main values within 0.05 eV in 25. For a vacancy and an interstitial in SiC they differed by 0.6 and 0.7 eV (19 and 66%). In 6 cases the energy at some charge differed by over 0.1 eV, so the other charges and the levels are less sure. On 67 bindings in 14 semiconductors, r²SCAN in VASP differed by 0.024 eV (2%) on average, and at most by 0.18 eV (43%), for Cu in InP. That leaves out five in which VASP ended in another spin state, and those in which it gave no value. In 58 tests of r²SCAN, PBEsol and RPBE on small cells, these settings gave forces within 0.5% of those at 600 eV with the default cores.", "doubts": ["A charged defect's binding here includes the electrostatic potential of a charged line, which depends on the distance to the other core, and in a real crystal on its screening."], "charge": {"at_the_core": -2, "in_the_perfect_crystal": -1}, "binding_energy_eV": {"r²SCAN": 1.56, "HSE06": 1.58, "dielectric-dependent r²SCAN hybrid": 1.6}, "agreement": "All find attraction. They span 0.04 eV, or 3% of their mean size.", "by_charge": {"+3": {"r²SCAN at the core": "not calculated", "r²SCAN in the perfect crystal": "leaves holes in a band"}, "+2": {"r²SCAN at the core": "leaves holes in a band", "r²SCAN in the perfect crystal": "4 As at 2.50 Å, 0.0 μB, and metastable, as freeing carriers to a band gains 0.08 eV"}, "+1": {"r²SCAN at the core": "not calculated", "r²SCAN in the perfect crystal": "4 As at 2.49–2.52 Å, 1.0 μB"}, "0": {"r²SCAN at the core": "3 As + 3 Ga at 2.58–2.80 Å, 0.0 μB", "r²SCAN in the perfect crystal": "4 As at 2.49–2.51 Å, 0.0 μB", "binding_eV": {"r²SCAN": 1.54, "HSE06": 1.8}}, "−1": {"r²SCAN at the core": "2 Ga + 2 As at 2.43–2.73 Å, 1.0 μB", "r²SCAN in the perfect crystal": "4 As at 2.49–2.51 Å, 1.0 μB", "binding_eV": {"r²SCAN": 1.41, "HSE06": 1.37}}, "−2": {"r²SCAN at the core": "2 Ga + 2 As at 2.41–2.81 Å, 0.0 μB", "r²SCAN in the perfect crystal": "4 As at 2.49 Å, 0.0 μB", "binding_eV": {"r²SCAN": 1.65, "HSE06": 1.6}}}, "charge_levels": {"about": "Transitions between the charges that count, in eV above the perfect crystal's valence edge, so with no shallow, hydrogen-like ones. HSE06 has only the charges that r²SCAN makes stable, or nearly so, in or near its gap, at the core or in the crystal. The core's are given only within the window in which the clean core stays neutral, as judged by the clean array's bands and by opening or forming a bond to trap two carriers, with like trials of one.", "r²SCAN": {"crystal's_gap": 0.96, "in_the_perfect_crystal": {"+1/0": 0.02, "0/−1": 0.27, "−1/−2": 0.57}, "window": [0.16, 0.72], "at_the_core": {"0/−2": 0.36}, "binding_eV_with_the_Fermi_level_at_the_window's_ends": [1.54, 1.65]}, "HSE06": {"crystal's_gap": 1.36, "in_the_perfect_crystal": {"+1/0": 0.02, "0/−1": 0.36, "−1/−2": 0.7}, "window": [0.17, 1.08], "at_the_core": {"0/−2": 0.63}, "binding_eV_with_the_Fermi_level_at_the_window's_ends": [1.8, 1.6]}}, "by_place": {"about": "r²SCAN's binding at each unlike place that it relaxed, with the charge 0 there and in the perfect crystal. It leaves out 3 where the defect didn't hold that charge or the other dislocation changed, which may be lower.", "columns": ["x from the core's middle (Å)", "y", "the clean site's volume (% over the crystal's)", "nearest atoms", "binding (eV)"], "rows": [[0.4, 0.7, 16.6, "3 As + 3 Ga at 2.58–2.80 Å", 1.54], [-0.2, 0.9, 16.6, "2 As + 1 Ga at 2.42–2.59 Å", 1.45], [-0.2, 0.8, 16.6, "2 Ga + 2 As at 2.43–2.54 Å", 1.21], [-9.5, -9.4, 0.2, "4 As at 2.50–2.51 Å", 0.16, "between the dislocations"], [1.8, 4.0, -6.6, "4 As at 2.45–2.49 Å", 0.16]]}, "structures_in_r²SCAN": {"about": "Of the main states. Atoms are given in Å from the guest, with z along the line, and at the core y normal to {111}. The crystal's nearest neighbours are 2.45 Å apart. A Löwdin charge depends on its basis, and suits only a comparison of the two places.", "clean_core": {"period_ang": 4.01, "in_8.02_ang_of_line": {"rings_of_3_4_5_or_7_atoms": {"5": 2, "7": 6}, "atoms_without_their_four_usual_neighbours": {"Ga bonded to 2 As and 1 Ga": 2, "Ga bonded to 3 As and 1 Ga": 2}}, "shortest_and_longest_bonds_ang": {"Ga–As": [2.38, 2.65], "Ga–Ga": [2.42, 2.42]}, "least_and_greatest_bond_angle_deg": [93, 143]}, "at_the_core": {"ang_from_the_core's_middle": 0.6, "side": "the extra half-plane's (compressed)", "clean_site's_Voronoi_volume_percent_over_the_crystal's": 16.6, "clean_site's_neighbours": {"As": 2, "Ga": 1}, "electron's_potential_energy_at_the_clean_site_over_the_far_atoms'_eV": -0.15, "nearest_atoms": "2 Ga + 2 As at 2.41–2.81 Å", "ang_off_its_site": 0.77, "host_atoms_that_moved_over_0.3_bonds": 1, "Lowdin_charge_e": 0.56, "moment_added_to_the_cell_muB": 0.0, "charge_correction_eV": 0.22, "atoms": ["Au 0.00 0.00 0.00", "Ga 2.39 0.22 0.21", "As -2.10 -0.92 -0.96", "Ga 0.14 0.21 2.53", "As -0.35 2.25 -1.65", "Ga -3.30 -0.12 0.97", "As -0.42 2.59 2.40", "Ga -1.45 3.25 0.31", "Ga -1.38 -3.26 -0.65", "As -2.00 -0.86 3.01", "As 3.16 -0.82 -1.96", "As 2.88 2.59 0.24", "As 3.47 -0.91 2.02", "Ga 1.76 3.35 -1.75", "As 0.05 -3.94 1.42", "As -3.66 2.33 0.66", "Ga -3.24 -0.04 -2.98"]}, "in_the_perfect_crystal": {"nearest_atoms": "4 As at 2.49–2.51 Å", "ang_off_its_site": 0.02, "host_atoms_that_moved_over_0.3_bonds": 0, "Lowdin_charge_e": 0.67, "moment_added_to_the_cell_muB": 1.0, "guest's_Hirshfeld_moment_muB": 0.2, "charge_correction_eV": 0.06, "atoms": ["Au 0.00 0.00 0.00", "As 0.09 2.49 -0.02", "As -2.32 -0.92 -0.02", "As 1.16 -0.82 2.06", "As 1.14 -0.81 -2.08", "Ga -1.09 3.25 1.97", "Ga -3.43 -0.05 1.96", "Ga -1.10 3.26 -1.99", "Ga -3.44 -0.05 -1.99", "Ga 3.44 -0.01 -2.02", "Ga 1.16 -3.24 -2.02", "Ga 3.45 -0.02 2.02", "Ga 1.16 -3.25 2.02", "Ga 0.04 -0.03 4.04", "Ga 0.03 -0.02 -4.06", "Ga 2.35 3.32 -0.01", "Ga -2.35 -3.32 -0.01"]}}, "run_times": ["r²SCAN relaxation of the host alone in the dipole's cell, with a search for lower electronic states, in our DFT code (576 atoms): 45 s on one H200.", "a search of a defect's sites and shapes, with the learned potential PET-MAD, 2 runs (576 atoms): 164 to 531 s each on 16 vCPUs (AMD EPYC, Intel Xeon).", "r²SCAN relaxation of the defect in the dipole's cell, with a search for lower electronic states, in our DFT code, 22 runs (576 atoms): 62 to 175 s each on one H100.", "relaxations with a learned potential, and not DFT, 10 runs (576 atoms): 4 to 13 s each on one shared H100.", "r²SCAN relaxation of the host after the guest has left, in the dipole's cell, with a search for lower electronic states, in our DFT code, 4 runs (576 atoms): 53 to 63 s each on one H100.", "HSE06 single point of the defect in the dipole's cell, with a search for lower electronic states, in our DFT code, 3 runs (576 atoms): 117 to 128 s each on one H100.", "HSE06 single point of the host alone in the dipole's cell, with a search for lower electronic states, in our DFT code (576 atoms): 92 s on one H200.", "r²SCAN relaxation of carriers that the clean core traps, in the dipole's cell, with a search for lower electronic states, in our DFT code, 5 runs (576 atoms): 67 to 129 s each on one H100.", "r²SCAN relaxation of carriers that the clean core traps, in the dipole's cell, with a search for lower electronic states, in our DFT code (576 atoms): 73 s on one H200.", "dielectric-dependent r²SCAN hybrid single point of the defect in the dipole's cell, with a search for lower electronic states, in our DFT code (576 atoms): 140 s on one H100.", "dielectric-dependent r²SCAN hybrid single point of the host alone in the dipole's cell, with a search for lower electronic states, in our DFT code (576 atoms): 111 s on one H200.", "r²SCAN relaxation of the host alone in the perfect supercell, with a search for lower electronic states, in our DFT code (576 atoms): 41 s on one H100.", "r²SCAN relaxation of the defect in the perfect supercell, with a search for lower electronic states, in our DFT code, 9 runs (576 atoms): 65 to 226 s each on one H100.", "HSE06 single point of the defect in the perfect supercell, with a search for lower electronic states, in our DFT code, 5 runs (576 atoms): 120 to 386 s each on one H100.", "HSE06 single point of the host alone in the perfect supercell, with a search for lower electronic states, in our DFT code (576 atoms): 87 s on one H200.", "dielectric-dependent r²SCAN hybrid single point of the defect in the perfect supercell, with a search for lower electronic states, in our DFT code (576 atoms): 200 s on one H100.", "dielectric-dependent r²SCAN hybrid single point of the host alone in the perfect supercell, with a search for lower electronic states, in our DFT code (576 atoms): 114 s on one H200."]}